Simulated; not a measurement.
{"formula": "Ba2PtGa3", "space_group": "Pmm2", "property": "magnetic ground state among collinear orders", "method": {"name": "r²SCAN", "program": "dft", "known_error": "On metals with no moment on V to Ni or in an f shell in our tests, it told rightly whether a magnet has a net moment or is an antiferromagnet in 4 of 7, gave moments to 7 of 18 that have no magnetic order, and made weak magnets' moments several times too large. Its competing phases and elements may have used any of our builds. Put on one zero, their energies agreed within 0.13 meV per atom in nine of ten, but about one magnetic run in fifty ended in another state."}, "notes": ["The moments are spins alone, and a site's is that within a sphere whose radius is about 0.4 of its atom's shortest bond.", "A label such as Ga1 counts that element's sites, in the structure's order.", "The values leave out spin–orbit coupling."], "caution": "Some of these results are doubtful; see the notes after them.", "values": {"magnetic_order": "antiferromagnetic", "kind_of_order_is_decided_in_this_method": true, "net_moment_μB_per_formula_unit": 0.0, "site_moments_μB": {"Ga1": [0.07, -0.07], "Ga2": [0.06, -0.06], "Ga3": [0.05, -0.05]}, "list_of_orders": [{"order": "the ground state's order", "energy_meV_per_magnetic_atom": -6.9}, {"order": "parallel spins", "energy_meV_per_magnetic_atom": 0}, {"order": "no moments", "energy_meV_per_magnetic_atom": 2.5}]}, "structure": {"cell": {"a": 4.386, "b": 4.939, "c": 7.665}, "sites": [["Ba", "1a", 0, 0, 0], ["Ba", "1c", 0.5, 0, 0.483], ["Pt", "1b", 0, 0.5, 0.3239], ["Ga", "1b", 0, 0.5, 0.6553], ["Ga", "1d", 0.5, 0.5, 0.1593], ["Ga", "1d", 0.5, 0.5, 0.821]], "relaxed_in": "r²SCAN", "starting_structure": "a calculated one from the Alexandria database"}, "ground_state": {"method": "r²SCAN", "program": "dft", "energy_above_hull_meV_per_atom": 70}, "notes_on_the_results": {"notes": ["By their coarse meshes of k-points, the list's energies can be several meV off.", "Spins are opposed in all of the Ga1–Ga3 pairs at 2.53 Å and in all of the Ga2–Ga3 pairs at 2.59 Å. Only some starts reach its moments, and DFT often gives such a metal moments that the real one lacks, so this one's may not be real.", "This is the lowest state found from seven collinear starts. The list's distances and energies, per Ga, are from rougher runs with fewer k-points, on the structure relaxed from parallel spins. With the full k-points, and relaxed only where that promised a gain, this state lies 5.8 meV per Ga below parallel spins. Relaxing this order promised next to no gain, so its structure is the one to which the parallel start relaxed. Most of the moment lies outside the spheres of the atoms that count as magnetic, so these energies aren't couplings between those atoms' spins."]}}